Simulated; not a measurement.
{"formula": "Ca3Al2Si3O12", "space_group": "Ia-3d", "property": "point defect", "of": {"defect": "Li on Ca's site"}, "method": {"name": "HSE06 supercell at one k-point, with the atoms held where r²SCAN left them after a search in PBEsol, and corrected for its size", "program": "VASP 6.6.1, with our DFT code for the band gap and the permittivities, and pydefect 0.10.1 for the correction", "known_error": "Only two deep acceptors' levels were checked, which were 0.06 and 0.13 eV deeper than measured; it binds localised holes less deeply than our study in r²SCAN, by up to 2 eV in the widest gaps."}, "notes": ["Charges from +1 to −1 were calculated, in a supercell of 80 atoms whose images lie 10.3 Å apart. There, at one mean-value k-point, away from Γ, VASP relaxed ten defect structures with PBEsol, and then, with r²SCAN, the best at each charge that the defect held. A relaxation stops, often at its first step in the second functional, once it is predicted to gain under 4 meV more in the first or 8 meV in the second, and that gain is counted. One that runs out of steps may have up to 50 meV left. The size correction (after Kumagai and Oba) uses a static permittivity of 8.6.", "Only the nearest neighbours are listed, so longer bonds may be left out.", "The remaining notes are on the crystal's structure and ground state.", "The gap in r²SCAN is typically 20 to 30% too narrow, by our tests."], "caution": "Some of these results are doubtful; see the notes after them.", "values": {"host_band_gap_eV": 7.07, "stable_charges": [0, -1], "further_charges_may_be_stable": true, "transition_levels": [{"charges": "0/-1", "above_valence_band_eV": 0.97, "below_conduction_band_eV": 6.1}]}, "structure": {"cell": {"a": 11.846}, "sites": [["Ca", "24c", 0.125, 0, 0.25], ["Al", "16a", 0, 0, 0], ["Si", "24d", 0.375, 0, 0.25], ["O", "96h", 0.0383, 0.0451, 0.6512]], "relaxed_in": "r²SCAN", "starting_structure": "a measured one from the Crystallography Open Database"}, "ground_state": {"method": "r²SCAN", "program": "our DFT code", "energy_above_hull_meV_per_atom": 0, "magnetic_order": "none"}, "notes_on_the_results": {"notes": ["VASP then ran HSE06 on two of the defect's structures and on the perfect cell, with the atoms held. Those are the states that were stable in r²SCAN or might become so, and the hybrid hasn't tested any other charge. The valence-band top is the perfect cell's highest level, moved by r²SCAN's step from its k-point to the true top, and the gap of 7.1 eV is HSE06's by our DFT code.", "As the Fermi level rises through the gap, the defect's charge goes from 0 to −1. (0/−1) lies 0.97 eV above the valence-band top and 6.10 eV below the conduction-band bottom. No positive state was found to be stable in the gap (but no starting structure put a second hole into the first one's distortion).", "Counting from the valence-band top, the study from r²SCAN's energies, in the same gap, has (0/−1) at 1.76 eV. That study's energy at a charge of 0 isn't plain r²SCAN's, whose self-interaction tends to spread a carrier. The trapped hole's energy is taken from its orbital, as calculated in the same structure without that carrier.", "At a charge of −1, it has 6 O at 2.18 to 2.41 Å, where Ca had 8 O at 2.32 to 2.49 Å (of which 2 O are now 2.91 Å away), and lies 0.4 Å off the site. At a charge of 0, with one unpaired electron and 67% of the atoms' spin on one O, it has 5 O at 2.03 to 2.27 Å, where Ca had 8 O at 2.32 to 2.49 Å (of which 3 O are now 2.72 to 3.00 Å away), and lies 0.5 Å off the site.", "With self-interaction taken out, the study in r²SCAN traps a hole 1.76 eV from the valence-band top, at a charge of 0. Methods can differ by half an eV or more on such a carrier, even on one structure.", "HSE06 often makes so wide a gap too narrow, by a few tenths of an eV or, in the widest, by over 2 eV, so levels may lie further from one edge or both than is given, and one just inside the true gap may be missed."]}, "run_times": {"this_property": ["Our DFT code, r²SCAN single point (80 atoms, 3×3×3 k-mesh): 8 s on 16 vCPUs (AMD EPYC).", "Our DFT code, HSE06 single point (80 atoms, 2×2×2 k-mesh): 2.9 min on 16 vCPUs (AMD EPYC).", "Our DFT code, r²SCAN single point with band energies (80 atoms, 3×3×3 k-mesh, bands at 4 k-points): 12 s on 16 vCPUs (AMD EPYC).", "Our DFT code, r²SCAN DFPT Γ-point phonons, permittivity and Born charges with their ground state (80 atoms, 3×3×3 k-mesh, further k-points of its own for the field's response): 9.0 min on 16 vCPUs (Intel Xeon).", "pydefect, finite-size charge corrections, 21 runs: 2 to 3 s each on 4 vCPUs, summing to 50 s.", "Its runs, timed or not, include those on the perfect crystal, and the semilocal search for the defect's structures."]}}